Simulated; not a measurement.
{"formula": "GeAs2Se4", "space_group": "R-3m", "property": "Bader charges", "method": {"name": "r²SCAN+rVV10, with Bader's analysis of the density", "program": "our DFT code", "known_error": "In our tests on over 100 crystals, our DFT code's and VASP's mean charges of an element differed by 0.01 e in the median, and by about 0.3 e at most, in perchlorates, where our DFT code's match a calculation with all the electrons."}, "notes": ["Sites are numbered by element in the order of the structure's list, and are given only where an element's atoms differ by 0.05 e or more.", "A Bader charge is not an oxidation state: in a salt it's usually smaller, and in an alloy it also counts how the atoms share the space.", "Our own script averages the atoms' charges, and gives any maximum of the density on a bond between two like atoms of a non-metal or metalloid to those atoms."], "caution": "The crystal's structure or ground state is in some doubt; see the notes after the results.", "structure": {"cell": {"a": 3.82, "c": 37.696}, "sites": [["Ge", "3a", 0, 0, 0], ["As", "6c", 0, 0, 0.4239], ["Se", "6c", 0, 0, 0.1282], ["Se", "6c", 0, 0, 0.2896]], "relaxed_in": "r²SCAN+rVV10", "starting_structure": "a calculated one, made by putting other elements into a structure from the Materials Project or the Crystallography Open Database and relaxing it with the learned potential PET-OMat"}, "values": {"mean_charges_e": {"Ge": 0.73, "As": 0.6, "Se": -0.48}, "charges_of_unlike_sites_e": {"Se1": -0.36, "Se2": -0.61}, "mean_basin_volumes_Å3": {"Ge": 17.0, "As": 17.8, "Se": 26.5}}, "ground_state": {"method": "r²SCAN+rVV10", "program": "our DFT code", "energy_above_hull_meV_per_atom": 73, "magnetic_order": "none"}, "notes_on_the_results": {"notes": ["The remaining notes are on the crystal's structure and ground state.", "At its size, the gap in r²SCAN+rVV10 is typically 20 to 40% too narrow, by our tests, and can be under half the real one."]}, "run_times": {"this_property": ["Our DFT code, r²SCAN+rVV10 single point with Bader charges (7 atoms, 256 k-points): 10 s on 4 vCPUs (AMD EPYC)."]}}